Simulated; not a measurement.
{"formula": "Sc4CP2", "space_group": "Pbam", "property": "plasma frequency and Fermi velocity", "method": {"name": "r²SCAN", "program": "The DFT code and BoltzTraP2 26.3.1", "known_error": "In our tests on 28 metals, its plasma frequencies missed the measured ones by 13% in the median and were mostly too high, most of all in the magnets Fe and FeSn, at 1.7 and 2.6 times the measured."}, "notes": ["BoltzTraP2 interpolated the bands from 159 irreducible k-points. The sums over the Fermi surface are at 300 K, without spin–orbit coupling. The plasma frequency is Drude's, unscreened. All electrons are taken to have one mean free path λ, which isn't calculated. Correlations that make electrons heavier are left out.", "These are the figures of the magnetic order that is given, and can change much with that order."], "caution": "The crystal's structure or ground state is in some doubt; see the notes after the results.", "structure": {"cell": {"a": 6.512, "b": 10.459, "c": 3.684}, "sites": [["Sc", "4g", 0.1233, 0.1966, 0], ["Sc", "4h", 0.218, 0.9471, 0.5], ["C", "2a", 0, 0, 0], ["P", "4h", 0.0863, 0.6787, 0.5]], "relaxed_in": "r²SCAN", "starting_structure": "a calculated one from the Alexandria database"}, "values": {"plasma_frequency_eV": 2.28, "rms_fermi_velocity_1e5_m_per_s": 2.45, "resistivity_times_mean_free_path_1e-16_ohm_m2": 25.2, "lowest_plasma_frequency_eV": 1.69, "highest_plasma_frequency_eV": 2.63, "resistivity_times_mean_free_path_along_best_axis_1e-16_ohm_m2": 19.9, "resistivity_times_mean_free_path_along_worst_axis_1e-16_ohm_m2": 43.9, "spin_polarisation_of_current_percent": -3}, "ground_state": {"method": "r²SCAN", "program": "dft", "energy_above_hull_meV_per_atom": 13, "magnetic_order": "ferromagnetic", "kind_of_order_is_decided_in_this_method": false}, "notes_on_the_results": {"notes": ["The plasma frequency is 2.63 eV along c, 2.39 along a and 1.69 along b, with a root mean square of 2.28.", "The resistivity times λ is 19.9 × 10⁻¹⁶ Ω m² along c, 21.9 along a and 43.9 along b, with a harmonic mean of 25.2.", "The mean plasma frequency is 1.58 eV for the majority spin and 1.64 eV for the minority spin, which add in squares. In these sums the two spins have 0.32 and 0.28 states per eV and atom, with root-mean-square velocities of 2.32 and 2.58 × 10⁵ m/s. With one relaxation time, the current's spin polarisation is 3%, in favour of the minority spin.", "The remaining notes are on the crystal's structure and ground state.", "The magnetic order is undecided, since a rougher run with opposed spins, which are slight within the atomic spheres, ended near or below parallel spins and wasn't followed up. DFT often gives a metal weak moments that the real one lacks, so this one's may not be real."]}, "run_times": {"this_property": ["r²SCAN single point with band energies, 3 runs (14 atoms, 352 k-points, spin-polarised): from 31 s (bands at 60 k-points) to 51 s (bands at 320 k-points) on 16 vCPUs (AMD EPYC), summing to 2.0 min.", "BoltzTraP2, band interpolation and Boltzmann transport, 2 runs (14 atoms, 12 bands): 4 s (60 irreducible k-points) and 4 s (159 irreducible k-points) on 4 vCPUs (Intel Xeon).", "Together these used 33 vCPU-minutes."]}}